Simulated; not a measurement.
{"formula": "CaNi4O8", "space_group": "R-3m", "property": "Bader charges", "method": {"name": "r²SCAN+U (U = 2.4 eV on Ni), with Bader's analysis of the density", "program": "our DFT code", "known_error": "In our tests on over 100 crystals, our DFT code's and VASP's mean charges of an element differed by 0.01 e in the median, and by about 0.3 e at most, in perchlorates, where our DFT code's match a calculation with all the electrons."}, "notes": ["Sites are numbered by element in the order of the structure's list, and are given only where an element's atoms differ by 0.05 e or more.", "A Bader charge is not an oxidation state: in a salt it's usually smaller, and in an alloy it also counts how the atoms share the space.", "Our own script averages the atoms' charges, and gives any maximum of the density on a bond between two like atoms of a non-metal or metalloid to those atoms.", "The remaining notes are on the crystal's structure and ground state.", "In our tests on oxides of divalent Mn or Ni, the gap in r²SCAN with a U was mostly too narrow, by up to 1.8 eV.", "r²SCAN+U can choose the wrong magnetic order, or give one to a crystal that really has none."], "values": {"mean_charges_e": {"Ca": 1.66, "Ni": 1.48, "O": -0.95}, "charges_of_unlike_sites_e": {"Ni1": 1.37, "Ni2": 1.52, "O1": -0.82, "O2": -0.99}, "mean_basin_volumes_Å3": {"Ca": 13.3, "Ni": 7.2, "O": 13.4}}, "structure": {"cell": {"a": 5.662, "c": 16.746}, "sites": [["Ca", "3a", 0, 0, 0], ["Ni", "3b", 0, 0, 0.5], ["Ni", "9d", 0.5, 0, 0.5], ["O", "6c", 0, 0, 0.2233], ["O", "18h", 0.1557, 0.8443, 0.1073]], "relaxed_in": "r²SCAN+U (U = 2.4 eV on Ni)", "starting_structure": "a calculated one from the Materials Project"}, "ground_state": {"method": "r²SCAN+U", "program": "our DFT code", "energy_above_hull_meV_per_atom": 24, "magnetic_order": "antiferromagnetic"}, "notes_on_the_results": {"notes": ["The basins leave out 3% of the cell, where the density is under 0.001 electrons per bohr³."]}, "run_times": {"this_property": ["Our DFT code, r²SCAN+U single point with Bader charges (26 atoms, 200 k-points, spin-polarised): 89 s on 16 vCPUs (AMD EPYC)."]}}